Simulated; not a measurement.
{"formula": "Ni3Se4", "space_group": "R-3m", "property": "electric field gradients and quadrupole couplings", "method": {"name": "r²SCAN+rVV10", "program": "our DFT code", "known_error": "In our tests on 74 crystals, 83 quadrupole couplings of various elements lay typically 10% from the measured ones, and within 25% four times in five, though small ones can be far off."}, "notes": ["The gradients are for atoms at rest. Vzz is the tensor's principal value of largest size. A coupling is the size of eQVzz/h, for the isotope's tabulated quadrupole moment Q (Stone, IAEA, INDC(NDS)-0833, 2021). A site's number counts its element's sites in the structure's order."], "caution": "Some of these results are doubtful; see the notes after them.", "structure": {"cell": {"a": 3.538, "c": 33.257}, "sites": [["Ni", "3a", 0, 0, 0], ["Ni", "6c", 0, 0, 0.1468], ["Se", "6c", 0, 0, 0.2967], ["Se", "6c", 0, 0, 0.449]], "relaxed_in": "r²SCAN+rVV10", "starting_structure": "a guess, made by putting other elements into a known structure and scaling its cell"}, "values": {"sites": {"Ni1": {"Vzz_1e21_V_per_m2": 0.61, "asymmetry": 0.0, "Vzz_axis": "along c", "isotope": "61Ni", "quadrupole_coupling_size_MHz": 2.38, "highest_NQR_line_MHz": 1.19}, "Ni2": {"Vzz_1e21_V_per_m2": -0.85, "asymmetry": 0.0, "Vzz_axis": "along c", "isotope": "61Ni", "quadrupole_coupling_size_MHz": 3.33, "highest_NQR_line_MHz": 1.67}, "Se1": {"Vzz_1e21_V_per_m2": 4.08, "asymmetry": 0.0}, "Se2": {"Vzz_1e21_V_per_m2": -1.65, "asymmetry": 0.0}}}, "ground_state": {"method": "r²SCAN+rVV10", "program": "our DFT code", "energy_above_hull_meV_per_atom": 100, "magnetic_order": "none"}, "notes_on_the_results": {"notes": ["By Löwdin's projections, Ni1's d orbitals hold 8.67 electrons, and dxy + dx²−y² − (dxz + dyz)/2 − dz² is −0.04, with z along the axis of Vzz; Ni2's d orbitals hold 8.82 electrons, and dxy + dx²−y² − (dxz + dyz)/2 − dz² is −0.12, with z along the axis of Vzz. These counts move charge from anions to cations, so they compare only between sites with like neighbours, and to about 0.03 electron. A positive imbalance makes Vzz more positive, but uneven p orbitals, which aren't counted, often outweigh it.", "The gradient at Ni1 and Ni2 is less sure than the known error says. In our repeats of gradients over 0.3 × 10²¹ V/m² that passed our other checks, our DFT code's and VASP's sizes differed by over a quarter at 17 of 48 sites of Ni and 12 of 44 of Ir, against 4% of all others.", "At Se1 and Se2, a coarser mesh of k-points may change the gradient by up to a quarter, or by 0.04 × 10²¹ V/m² where it is small.", "The remaining notes are on the crystal's structure and ground state.", "The crystal lies 100 meV per atom above another structure of this formula, one from the Materials Project in space group Fd-3m.", "Another structure of this formula, a measured one (COD 9009244) in space group C2/m, lies 67 meV per atom below the crystal."]}, "run_times": {"this_property": ["Our DFT code, r²SCAN+rVV10 single point with electric field gradients, 2 runs (7 atoms): 13 s (1,682 k-points) and 21 s (3,456 k-points) on 16 vCPUs (Intel Xeon).", "Our DFT code, r²SCAN+rVV10 single point (7 atoms, 784 k-points): 43 s on 4 vCPUs (Intel Xeon).", "Together these used 12 vCPU-minutes."]}}